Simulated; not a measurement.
{"formula": "La2CuZn4Al3", "space_group": "P-4m2", "property": "orbital make-up of the electronic states", "method": {"name": "r²SCAN, with Löwdin's projections of the states", "program": "our DFT code", "known_error": "In our tests on 61 crystals, our DFT code and VASP agreed within 0.05 eV on a centre and 1 point on a share nine times in ten, but another choice of orbitals often changes a share by 10 to 60% of itself, and typically moves a centre by 0.1 eV, or by 0.3 for an early metal's d and 0.7 for a metal's p."}, "notes": ["Our DFT code projects the states on free atoms' orbitals, made orthogonal by Löwdin's method, and our own script averages over energy, so counts and shares are approximate.", "A shell's centre is the mean energy of the middle 80% of its filled states, over all its element's atoms, and its marks are the means around their 10% and 90% points. Its count includes its share of the bonds, so a formally empty shell has one too.", "In our tests against measurement (in arXiv:1505.05245 and arXiv:2007.11150), r²SCAN put the d states of Zn and Cd 1.6 to 3.2 eV too high.", "Energies are from the Fermi level, and states are counted down to −12 eV, or −17 for La 5d, Zn 3d and Al 3p. A shell may have gaps between its marks, so its centre is a mean and needn't be a level. Weight in a distant band can pull a mark far out, and the centre too.", "Densities of states are of both spins, and are converged to about 5%, except beside narrow peaks and in dips. Those at the Fermi level are averaged over about 0.1 eV, so beside a steep edge they take in its tail.", "The rest of the states lies in shells that aren't named, such as most elements' outer s, or in no orbital, as between the atoms. Most metals' empty p shells aren't projected on, so their neighbours' counts and shares take in part of that weight.", "The d shell of La is wide enough to take in part of the neighbours' states, so its weight in the filled states and at the Fermi level can be too high.", "The f shell of La is empty in the free atom, so its count is mixed in from other states, and its weight in the filled states and at the Fermi level depends much on the projection."], "values": {"filled_shells": {"La 5d": {"electrons_per_atom": 2.5, "centre_eV": -1.98, "lower_mark_eV": -6.0, "upper_mark_eV": -0.2}, "La 4f": {"electrons_per_atom": 0.1, "centre_eV": -1.5, "lower_mark_eV": -4.6, "upper_mark_eV": -0.2}, "Cu 3d": {"electrons_per_atom": 9.7, "centre_eV": -2.78, "lower_mark_eV": -3.4, "upper_mark_eV": -2.1}, "Zn 3d": {"electrons_per_atom": 9.9, "centre_eV": -7.39, "lower_mark_eV": -7.7, "upper_mark_eV": -7.2}, "Al 3p": {"electrons_per_atom": 2.9, "centre_eV": -2.41, "lower_mark_eV": -6.6, "upper_mark_eV": -0.5}}, "states_at_the_fermi_level_per_eV_per_atom": 0.46, "mean_states_per_eV_per_atom_in_ranges_from_the_fermi_level": {"−1.5 to 0 eV": 0.57, "−0.3 to 0 eV": 0.53, "0 to 0.3 eV": 0.39, "0 to 1.5 eV": 0.3}, "shares_at_the_fermi_level_percent": {"La 5d": 43, "Al 3p": 25, "La 4f": 3, "Cu 3d": 3, "Zn 3d": 1, "the rest": 25}, "states_at_the_fermi_level_per_eV_per_atom_of_its_element": {"La 5d": 0.98, "La 4f": 0.078, "Cu 3d": 0.12, "Zn 3d": 0.013, "Al 3p": 0.38}}, "structure": {"cell": {"a": 4.334, "c": 10.421}, "sites": [["La", "2g", 0, 0.5, 0.2482], ["Cu", "1a", 0, 0, 0], ["Zn", "1c", 0.5, 0.5, 0.5], ["Zn", "1d", 0, 0, 0.5], ["Zn", "2g", 0, 0.5, 0.8753], ["Al", "1b", 0.5, 0.5, 0], ["Al", "2g", 0, 0.5, 0.6336]], "relaxed_in": "r²SCAN", "starting_structure": "a calculated one from the Alexandria database"}, "ground_state": {"method": "r²SCAN", "program": "our DFT code", "energy_above_hull_meV_per_atom": 56, "magnetic_order": "none"}, "notes_on_the_results": {"notes": ["Within 1.5 eV of the Fermi level the density of states, per eV and atom and averaged over about 0.1 eV, is highest (0.64) at −0.90 eV. Within 1.5 eV of the Fermi level it is lowest (0.21) at +0.90 eV."]}, "run_times": {"this_property": ["Our DFT code, r²SCAN single point with density of states (10 atoms, 256 k-points, 1,575-point k-mesh for the density of states): 25 s on 16 vCPUs (AMD EPYC)."]}}